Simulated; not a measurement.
{"formula": "Ni2VGa", "space_group": "Fm-3m", "property": "relaxed structure and ground state", "method": {"name": "LAK", "program": "VASP 6.6.1", "in_general": "The crystal is relaxed with density functional theory in VASP, a plane-wave PAW code, using LAK, a meta-GGA functional, with spin. DFT starts from a learned potential's guess (PET-MAD or PET-OMat) where that lies near the starting structure, and from the starting structure too where the guess goes far. A few collinear magnetic orders are tried wherever a moment survives, and the relaxation keeps the starting symmetry unless such an order lowers it. All this is at 0 K, for perfectly ordered crystals, without zero-point energy, spin–orbit coupling, a Hubbard U or long-range dispersion forces. VASP gives the energies, forces and stresses, and our own optimiser moves the atoms and the cell, with the stress corrected for the finite cutoff."}, "values": {"volume_Å3_per_atom": 12.34, "density_g_per_cm3": 8.01, "formation_energy_eV_per_atom": -0.217, "band_gap_eV": 0.0, "magnetic_order": "none"}, "structure": {"cell": {"a": 5.824}, "sites": [["Ni", "8c", 0.25, 0.25, 0.25], ["V", "4a", 0, 0, 0], ["Ga", "4b", 0.5, 0.5, 0.5]], "relaxed_in": "LAK", "starting_structure": "a measured one from the Crystallography Open Database", "before_relaxation": {"space_group": "Fm-3m", "cell": {"a": 5.806}, "sites": [["Ni", "8c", 0.25, 0.25, 0.25], ["V", "4a", 0, 0, 0], ["Ga", "4b", 0.5, 0.5, 0.5]]}}, "measured": ["Measured at an unlisted temperature: a = 5.806 Å (Dopovidi Akademii Nauk Ukrains'koi RSR, page 1329, 1962; COD 1522462). The relaxed volume is 0.9% larger."], "notes_on_the_results": {"notes": ["Relaxed Ni₂VGa: space group Fm-3m, 4 atoms in the primitive cell, 12.34 Å³ per atom, 8.01 g/cm³", "Neighbours: Ni has 4 V at 2.52 Å, 4 Ga at 2.52 Å and 6 Ni at 2.91 Å. V has 8 Ni at 2.52 Å and 6 Ga at 2.91 Å. Ga has 8 Ni at 2.52 Å and 6 V at 2.91 Å.", "Formation energy: −0.217 eV per atom, from ferromagnetic fcc Ni (space group Fm-3m), bcc V (space group Im-3m, antiferromagnetic in LAK, unlike the real metal) and α-Ga (space group Cmce).", "Magnetism: no moments.", "This is the lowest state found from two collinear starts. On the structure relaxed from parallel spins, rougher runs with fewer k-points give the states these energies in meV per Ni or V atom: no moments, 0; parallel (0.5 μB on Ni and 1.4 μB on V), +27.", "Band gap (LAK): none, so it is a metal. The density of states at the Fermi level, averaged over about 0.1 eV, is 0.72 per eV per atom."]}, "run_times": {"this_calculation": ["VASP, LAK single point, 3 runs (4 atoms, light settings): from 54 s (8×8×8 k-mesh) to 17 min (5×5×5 k-mesh, spin-polarised) on 4 vCPUs (Intel Xeon), summing to 21 min.", "The learned potential PET-OMat, finite-difference Hessian to precondition DFT's relaxation, 2 runs (4 atoms): 8 to 11 s each on 4 vCPUs (Intel Xeon).", "VASP, LAK relaxation (4 atoms, 432 k-points, 3 steps): 1.9 min on 4 vCPUs (Intel Xeon).", "VASP, LAK relaxation (4 atoms, 13×13×13 k-mesh, 3 steps): 2.4 min on 16 vCPUs (Intel Xeon).", "VASP, LAK single point with band energies (4 atoms, 1,024 k-points, bands at 96 k-points): 3.2 min on 4 vCPUs (Intel Xeon).", "Together these used 2.4 vCPU-hours."]}}